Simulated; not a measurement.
{"material": "amorphous C₆₃H₂₀Si₁₀N₇ at 2.733 g/cm³", "nominal_atomic_percent": {"C": 63.0, "H": 20.0, "N": 7.0, "Si": 10.0}, "how_its_cells_were_made": "Learned potentials (NEPs) cooled 6 melts of about 118 atoms (starting temperature 4000 K) at 8.8 to 35 K/ps, at the stated density. Of several coolings of each, the amorphous one of lowest energy was annealed by the learned potential PET-MAD. The amorphous ones were 6 from NEP89. VASP, in r²SCAN+rVV10 without spin, then relaxed each glass's atoms at 0 K. Springs hindered gas molecules from forming while it was hot. The density is an input. So fast a quench leaves far more dangling bonds than a real film has, and the composition may really crystallise or unmix.", "cell": "Number 5 of 6. One cell's values scatter about the glass's.", "atoms_in_the_cell": {"C": 72, "H": 22, "N": 8, "Si": 12}, "structure": {"method": "A learned potential's quench, last relaxed in r²SCAN+rVV10 by our DFT code.", "cubic_cell_side_angstrom": 9.328, "positions_angstrom": {"C": [[2.24, 6.8, 0.56], [6.08, 8.65, 6.43], [1.67, 1.44, 3.63], [4.58, 5.33, 0.51], [5.35, 3.1, 9.31], [0.38, 0.75, 3.26], [1.13, 7.71, 0.23], [9.26, 9.06, 4.02], [4.51, 7.68, 3.71], [8.67, 2.64, 2.01], [6.64, 4.92, 7.25], [6.39, 0.71, 6.14], [6.17, 0.13, 2.42], [4.1, 4.17, 2.5], [8.95, 8.53, 7.72], [7.36, 5.56, 8.56], [2.38, 8.63, 4.5], [4.42, 6.35, 8.89], [5.14, 9.05, 3.52], [5.91, 1.54, 1.77], [5.51, 8.34, 7.68], [4.45, 5.63, 5.99], [2.7, 0.42, 3.85], [6.23, 2.74, 2.72], [8.77, 6.49, 5.3], [7.12, 4.31, 4.98], [3.44, 3.05, 3.22], [1.59, 5.54, 2.73], [6.69, 6.87, 8.77], [6.6, 1.01, 8.65], [1.21, 9.04, 0.85], [5.69, 4.37, 0.75], [6.63, 0.09, 3.84], [6.37, 2.04, 0.39], [6.64, 8.08, 1.79], [2.0, 5.99, 5.11], [0.98, 8.39, 4.93], [6.6, 1.26, 4.76], [4.33, 2.07, 3.81], [3.59, 5.08, 1.45], [8.87, 5.4, 6.24], [6.82, 8.08, 0.28], [5.78, 9.07, 8.89], [7.74, 4.37, 6.33], [4.08, 0.75, 3.74], [0.74, 6.73, 3.11], [5.79, 6.17, 6.64], [5.69, 2.45, 4.13], [9.31, 0.51, 0.93], [5.57, 4.06, 2.25], [8.04, 3.69, 4.03], [3.26, 7.07, 9.0], [7.84, 8.41, 3.98], [9.1, 1.25, 2.05], [8.8, 6.84, 2.35], [7.64, 3.04, 2.94], [7.67, 7.33, 5.07], [6.48, 7.36, 5.84], [0.36, 7.49, 8.47], [7.8, 7.66, 2.65], [3.59, 7.85, 4.93], [4.64, 4.6, 4.92], [3.58, 4.47, 3.92], [2.16, 2.53, 2.69], [0.75, 6.89, 4.69], [2.41, 5.29, 3.92], [5.73, 3.76, 4.87], [5.47, 6.88, 7.96], [3.27, 6.65, 5.75], [2.43, 5.82, 1.54], [6.68, 1.63, 7.26], [7.13, 4.77, 0.5]], "H": [[4.05, 5.02, 6.82], [4.94, 9.21, 0.23], [7.46, 5.34, 1.37], [4.33, 2.8, 0.2], [8.18, 8.08, 7.1], [3.13, 7.88, 8.29], [4.54, 1.82, 6.03], [3.62, 0.47, 0.34], [5.25, 6.9, 3.87], [8.83, 6.36, 1.38], [7.58, 1.71, 4.76], [4.83, 1.55, 1.66], [1.79, 9.01, 1.78], [3.92, 7.4, 2.83], [2.98, 7.0, 6.73], [0.93, 4.18, 0.91], [2.38, 2.13, 1.7], [6.07, 4.88, 2.77], [4.12, 8.54, 5.6], [1.35, 7.58, 2.79], [5.81, 7.38, 1.97], [7.03, 5.35, 4.64]], "N": [[4.28, 2.37, 6.84], [0.12, 3.72, 4.24], [1.4, 4.97, 8.01], [9.26, 1.51, 6.05], [2.36, 2.45, 8.86], [2.2, 0.5, 7.31], [1.91, 3.21, 6.08], [8.96, 2.9, 8.48]], "Si": [[2.69, 2.18, 7.18], [0.9, 2.41, 5.0], [2.32, 0.72, 9.05], [5.58, 3.22, 7.49], [9.19, 5.85, 8.0], [8.09, 0.04, 9.04], [8.26, 2.56, 6.96], [7.9, 3.09, 0.46], [0.71, 0.04, 6.56], [1.15, 3.59, 8.9], [0.77, 3.78, 2.6], [1.28, 4.76, 6.29]]}}, "density": {"method": "It's an input.", "g_per_cm3": 2.73}, "pressure": {"method": "The static pressure at that density, in r²SCAN+rVV10 by our DFT code.", "known_error": "It was within 1.5 GPa of VASP's in 19 films. It depends on the quench, and isn't a prediction of a deposited film's stress.", "caution": "Some of these results are doubtful; see the notes after them.", "gpa": 13.3, "notes_on_the_results": {"caution": ["At this density the quenched network is strongly compressed, so the values below aren't those of a film that is free of stress."]}}, "thermal_conductivity": {"method": "Calculated by the harmonic theory of Allen and Feldman, in r²SCAN+rVV10 without spin, by our plane-wave PAW DFT code. That relaxed the cell's atoms again at its volume, to 0.003 eV/Å, and found its force constants by perturbation theory, at 500 eV and the k-point (¼, ¼, ¼). They were interpolated to 4×4×4 wavevectors. The long-ranged forces of the Born charges are left out in this cell, where the filled and empty levels at that k-point, which may be a defect's, lie within 0.5 eV, and the levels there are smeared by 0.05 eV. A mode's diffusivity sums its couplings to the others by the heat flux, and we gave that sum's delta function a Gaussian's standard deviation of 2.6 meV, which is four spacings of the lower half of the modes. The modes have Bose–Einstein statistics, and the structure is frozen at every temperature. Anharmonicity, the long free paths of sound waves, any electrons' heat and a film's interfaces are left out.", "known_error": "It failed its check, and can read far too low. For 17 films of silicon nitride, silicon and carbon at room temperature, it gave a median 0.7 of the measured value, and 0.4 to 1.0 for eight in ten. It told them apart no better than one constant does. Hydrogenated silicon came out at a third of the measured value, and a bulk diamond-like carbon at under a tenth. Three carbon films read 0.8 to 1.5 at room temperature, and 0.4 to 0.9 at 100 K.", "cautions": ["Some of these results are doubtful; see the notes after them."], "at_300_k_w_per_m_k": 1.43, "along_x_y_and_z_at_300_k_w_per_m_k": [1.53, 1.53, 1.23], "by_temperature_w_per_m_k": {"100 K": 0.391, "150 K": 0.697, "200 K": 0.981, "250 K": 1.23, "300 K": 1.43, "400 K": 1.73, "500 K": 1.92, "600 K": 2.05}, "notes_on_the_results": {"cautions": ["In this cell, halving or doubling the Gaussian changes the value at 100 K by 24%."]}}, "run_times": ["r²SCAN+rVV10 relaxation, perturbation theory and Allen–Feldman sums in our DFT code (114 atoms): 386 s on 16 vCPUs (AMD EPYC)."]}